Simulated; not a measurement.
{"formula": "Au6GaGe", "space_group": "P-1", "property": "relaxed structure and formation energy", "method": {"name": "r²SCAN", "program": "dft", "known_error": "On alloys and other crystals with few anions or none in our tests, it missed measured formation enthalpies by 0.05 eV per atom and volumes by 1.5% on average. Its competing phases and elements may have used any of our builds. Put on one zero, their energies agreed within 0.13 meV per atom in nine of ten, but about one magnetic run in fifty ended in another state."}, "notes": ["The values with spin–orbit coupling rest on a further run, with no atom moved. All the others leave it out.", "The hull is built from a list of measured and predicted phases of these elements, in the same method. Most of those were relaxed by a learned potential and then loosely by DFT, which in a few left the potential's cell as it was.", "In our tests the cohesive energies of 22 transition metals missed by 0.4 eV per atom on average, and a compound carries its elements' errors in proportion.", "The states at the Fermi level are averaged over about 0.1 eV.", "A label such as Au1 counts that element's sites, in the structure's order.", "The formation energy is relative to fcc Au, α-Ga and diamond Ge."], "structure": {"cell": {"a": 5.38, "b": 5.7, "c": 5.694, "alpha": 63.7, "beta": 73.48, "gamma": 75.02}, "sites": [["Au", "2i", 0.0076, 0.4983, 0.2494], ["Au", "2i", 0.2496, 0.96, 0.5383], ["Au", "2i", 0.5089, 0.247, -0.0001], ["Ga", "1a", 0, 0, 0], ["Ge", "1h", 0.5, 0.5, 0.5]], "relaxed_in": "r²SCAN", "before_relaxation": {"source": "a calculated one from the Alexandria database", "space_group": "P-1", "cell": {"a": 5.383, "b": 5.65, "c": 5.679, "alpha": 65.82, "beta": 77.26, "gamma": 77.86}, "sites": [["Au", "2i", 0.0135, 0.4986, 0.2484], ["Au", "2i", 0.2482, 0.9646, 0.5402], ["Au", "2i", 0.4933, 0.248, 0.0034], ["Ga", "1a", 0, 0, 0], ["Ge", "1h", 0.5, 0.5, 0.5]]}}, "values": {"formation_energy_eV_per_atom": 0.037, "energy_above_hull_meV_per_atom": 95, "cohesive_energy_eV_per_atom": 3.37, "band_gap_eV": 0.0, "states_at_fermi_level_per_eV_per_atom": 0.32, "unenhanced_sommerfeld_coefficient_mJ_per_K2_per_mol_of_atoms": 0.76, "density_g_per_cm3": 14.83, "volume_Å3_per_atom": 18.53, "magnetic_order": "none", "formation_energy_with_spin_orbit_eV_per_atom": 0.037, "band_gap_with_spin_orbit_eV": 0.0, "states_at_fermi_level_with_spin_orbit_per_eV_per_atom": 0.33, "dimensions_of_bonding": 3, "is_polar": false, "nearest_neighbours_Å": {"Au–Ga": 2.56, "Au–Ge": 2.57}, "neighbours": {"Au1": "1 Ga at 2.56 Å, 1 Ge at 2.70 Å and 7 Au at 2.84 to 3.19 Å", "Au2": "1 Ga at 2.67 Å, 1 Ge at 2.69 Å and 6 Au at 2.73 to 2.91 Å", "Au3": "1 Ge at 2.57 Å, 1 Ga at 2.65 Å and 7 Au at 2.84 to 3.19 Å", "Ga": "6 Au (2 at 2.56, 2 at 2.65 and 2 at 2.67 Å)", "Ge": "6 Au (2 at 2.57, 2 at 2.69 and 2 at 2.70 Å)"}, "shortest_distances_of_other_pairs_Å": {"Ga–Ge": 3.99}, "lowest_mixture_of_other_formulas": [{"formula": "Au", "share_of_atoms": 0.562}, {"formula": "Au3Ga2", "space_group": "Pnma", "share_of_atoms": 0.312, "formation_energy_eV_per_atom": -0.187, "structure_is_from": "Alexandria"}, {"formula": "Ge", "share_of_atoms": 0.125}], "energy_above_that_mixture_meV_per_atom": 95}, "notes_on_the_results": {"notes": ["DFT reaches this structure both by itself and after a learned potential has taken the relaxation's first steps. No distortion of lower symmetry was looked for, except any that an order of spins or orbitals brings, so the crystal may be unstable against one.", "Another structure of this formula, one from Alexandria in space group P-1 too but with its atoms arranged differently, lies 21 meV per atom below the crystal. That structure has a formation energy of 0.015 eV per atom and 17.8 Å³ per atom, and is listed with 8 atoms in its primitive cell. On its own mesh of k-points, that structure's gap is zero in r²SCAN.", "No lower state came from starting with parallel spins."]}, "run_times": {"relaxation_and_ground_state": ["The learned potential PET-MAD, first guess at the structure, which DFT may not use (8 atoms): 9 s on 4 vCPUs (AMD EPYC).", "r²SCAN single point, 3 runs (8 atoms): from 23 s to 32 s (both of those: 64 k-points, spin-polarised) on 4 vCPUs (Intel Xeon), summing to 82 s.", "r²SCAN single point, 3 runs (8 atoms): from 11 s (216 k-points, spin-polarised, light settings) to 28 s (640 k-points) on 16 vCPUs (Intel Xeon), summing to 55 s.", "r²SCAN relaxation, 4 runs (8 atoms): from 14 s (120 k-points, 5 steps) to 72 s (288 k-points, 16 steps) on 16 vCPUs (Intel Xeon), summing to 2.8 min.", "r²SCAN single point with band energies (8 atoms, 336 k-points, bands at 724 k-points): 31 s on 16 vCPUs (Intel Xeon).", "r²SCAN single point with density of states (8 atoms, 150 k-points, 1,200-point k-mesh for the density of states): 19 s on 16 vCPUs (Intel Xeon).", "r²SCAN+SOC single point with density of states (8 atoms, 150 k-points, 1,200-point k-mesh for the density of states): 98 s on 16 vCPUs (Intel Xeon).", "Together these used 1.8 vCPU-hours."]}}